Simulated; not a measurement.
{"formula": "YTaSn", "space_group": "P4/nmm", "property": "magnetic ground state among collinear orders", "method": {"name": "r²SCAN", "program": "dft", "known_error": "On metals with no moment on V to Ni or in an f shell in our tests, it told rightly whether a magnet has a net moment or is an antiferromagnet in 4 of 7, gave moments to 7 of 18 that have no magnetic order, and made weak magnets' moments several times too large. Its competing phases and elements may have used any of our builds. Put on one zero, their energies agreed within 0.13 meV per atom in nine of ten, but about one magnetic run in fifty ended in another state."}, "notes": ["The moments are spins alone, and a site's is that within a sphere whose radius is about 0.4 of its atom's shortest bond.", "The values with spin–orbit coupling rest on a further run, with no atom moved and the spins started along c. All the others leave it out.", "The polarisation is averaged over about 0.1 eV.", "r²SCAN can give a metal moments that are too large, or that the real one lacks, and can choose the wrong order."], "caution": "Some of these results are doubtful; see the notes after them.", "structure": {"origin_choice": 2, "cell": {"a": 4.179, "c": 8.169}, "sites": [["Y", "2c", 0.25, 0.25, 0.349], ["Ta", "2a", 0.75, 0.25, 0], ["Sn", "2c", 0.25, 0.25, 0.7505]], "relaxed_in": "r²SCAN", "starting_structure": "a calculated one from the Alexandria database"}, "values": {"magnetic_order": "ferromagnetic", "kind_of_order_is_decided_in_this_method": true, "net_moment_μB_per_formula_unit": 0.6, "magnetisation_T": 0.098, "site_moments_μB": {"Y": 0.2, "Ta": 0.05}, "spin_polarisation_at_fermi_level_percent": 32, "with_spin_orbit": {"sizes_of_spin_moments_μB": {"Y": 0.2}, "net_spin_moment_μB_per_formula_unit": 0.58}, "without_it_on_the_same_k_points": {"sizes_of_spin_moments_μB": {"Y": 0.2}, "net_spin_moment_μB_per_formula_unit": 0.59}, "list_of_orders": [{"order": "parallel spins", "energy_meV_per_magnetic_atom": 0}, {"order": "spins opposed in all of the Y–Y pairs at 6.42 Å", "energy_meV_per_magnetic_atom": 3.2}, {"order": "no moments", "energy_meV_per_magnetic_atom": 63}]}, "ground_state": {"method": "r²SCAN", "program": "dft", "energy_above_hull_meV_per_atom": 107}, "notes_on_the_results": {"notes": ["By their coarse meshes of k-points, the list's energies can be several meV off.", "This is the lowest state found from eight collinear starts. The list's distances and energies, per Y, are from rougher runs with fewer k-points, on the structure relaxed from parallel spins. With the full k-points, and relaxed only where that promised a gain, the best other state lies 4.0 meV per Y higher."]}}